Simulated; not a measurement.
{"series": "Exchange of OMe in M(OMe)2 with H2O, in the gas", "what_changes": "the central atom, M", "about": "These values are gathered from the members' own records, and the series may have further members that aren't given here. A pair of members is compared in the methods that have both. The methods disagree on it if two put it in opposite orders, each by more than any stated margin, and it's otherwise too close to tell if one is within that margin. Signs are counted likewise. A percentage is null where the mean size is within the margin. Agreement between methods doesn't show that they're right.", "quantities": [{"quantity": "the reaction's enthalpy at 298 K, in kJ/mol", "methods_and_checks": ["Single points, in Gaussian bases, on PBE0-D3(BJ) structures, with shared vibrational and spin–orbit terms. CCSD(T) is in a triple-zeta basis, with MP2's correction to quadruple zeta. A member may never have been made. The check that follows covers only the members that are marked as within it. On 30 measured exchange enthalpies (nearly all the mean, per ligand, of replacing all of a centre's halides, methyls or hydrides with HF or water), ωB97M-V is off by a mean of 5 kJ/mol (11%), and passes the marks that were set beforehand."], "members": [{"member": "Mg(OMe)2", "ωB97M-V": -0.9, "PBE0-D3(BJ)": 0.9, "r²SCAN-D4": 0.4, "ωB97M(2)": -0.7, "CCSD(T)": 1.5}, {"member": "Zn(OMe)2", "ωB97M-V": -7.9, "PBE0-D3(BJ)": -7.0, "r²SCAN-D4": -6.6, "ωB97M(2)": -6.8, "CCSD(T)": -4.1}, {"member": "Se(OMe)2", "ωB97M-V": 13.3, "PBE0-D3(BJ)": 12.5, "r²SCAN-D4": 14.1, "ωB97M(2)": 15.8, "CCSD(T)": 17.1}, {"member": "Te(OMe)2", "ωB97M-V": 8.1, "PBE0-D3(BJ)": 7.7, "r²SCAN-D4": 8.3, "ωB97M(2)": 10.3, "CCSD(T)": 11.8}], "agreement": {"margin": 4.0, "all methods": {"on_each_member's_sign": {"agree": 3, "disagree": 0, "too_close_to_tell": 1}, "on_each_pair's_order": {"agree": 6, "disagree": 0}}, "PBE0-D3(BJ) against ωB97M-V": {"on_each_member's_sign": {"agree": 3, "disagree": 0, "too_close_to_tell": 1}, "on_each_pair's_order": {"agree": 6, "disagree": 0}, "mean_difference": 0.375, "mean_absolute_difference_as_percent_of_the_mean_size": 12.9, "mean_absolute_difference_in_changes_between_members_as_percent_of_their_mean_size": 12.5}, "r²SCAN-D4 against ωB97M-V": {"on_each_member's_sign": {"agree": 3, "disagree": 0, "too_close_to_tell": 1}, "on_each_pair's_order": {"agree": 6, "disagree": 0}, "mean_difference": 0.9, "mean_absolute_difference_as_percent_of_the_mean_size": 11.9, "mean_absolute_difference_in_changes_between_members_as_percent_of_their_mean_size": 5.2}, "ωB97M(2) against ωB97M-V": {"on_each_member's_sign": {"agree": 3, "disagree": 0, "too_close_to_tell": 1}, "on_each_pair's_order": {"agree": 6, "disagree": 0}, "mean_difference": 1.5, "mean_absolute_difference_as_percent_of_the_mean_size": 19.9, "mean_absolute_difference_in_changes_between_members_as_percent_of_their_mean_size": 11.0}, "CCSD(T) against ωB97M-V": {"on_each_member's_sign": {"agree": 3, "disagree": 0, "too_close_to_tell": 1}, "on_each_pair's_order": {"agree": 6, "disagree": 0}, "mean_difference": 3.43, "mean_absolute_difference_as_percent_of_the_mean_size": 45.4, "mean_absolute_difference_in_changes_between_members_as_percent_of_their_mean_size": 5.9}}}, {"quantity": "the saddle point's enthalpy over the separate reactants at 298 K, in kJ/mol", "methods_and_checks": ["Single points, in Gaussian bases, on PBE0-D3(BJ) structures, with shared vibrational and spin–orbit terms. CCSD(T) is in a triple-zeta basis, with MP2's correction to quadruple zeta. A member may never have been made. The check that follows covers only the members that are marked as within it. A check on 9 measured activation energies (of β-hydride elimination from alkyls of B, Al and Ga, and of the decay of SiH4, Si2H6 and GeH4) missed its marks, as only 5 gave a saddle in PBE0. With ωB97M-V added for such saddles, 9 of the same cases give one, and ωB97M-V is off by a mean of 10 kJ/mol (6.3%), and most on Si2H6, whose saddle lies under its products. Its changes between like molecules are 83% off, and too few are clear for a verdict. Any complex of the two reactants isn't calculated here. Where a Lewis acid meets a base such as NH3 or H2O, the barrier from their complex can be higher by 100 kJ/mol or more."], "members": [{"member": "Mg(OMe)2", "note": "The saddle lies below the separate reactants, which first bind to each other. In enthalpy the saddle lies below the separate products, so parting those takes more than this barrier.", "ωB97M-V": -79.5, "PBE0-D3(BJ)": -87.7, "r²SCAN-D4": -93.0, "ωB97M(2)": -79.0, "CCSD(T)": -79.6}, {"member": "Zn(OMe)2", "note": "The saddle lies below the separate reactants, which first bind to each other. In enthalpy the saddle lies below the separate products, so parting those takes more than this barrier.", "ωB97M-V": -23.7, "PBE0-D3(BJ)": -28.4, "r²SCAN-D4": -31.9, "ωB97M(2)": -21.4, "CCSD(T)": -29.0}, {"member": "Se(OMe)2", "ωB97M-V": 114.5, "PBE0-D3(BJ)": 105.9, "r²SCAN-D4": 92.9, "ωB97M(2)": 117.2, "CCSD(T)": 121.3}, {"member": "Te(OMe)2", "ωB97M-V": 49.7, "PBE0-D3(BJ)": 42.1, "r²SCAN-D4": 33.7, "ωB97M(2)": 53.0, "CCSD(T)": 54.9}], "agreement": {"margin": 4.0, "all methods": {"on_each_member's_sign": {"agree": 4, "disagree": 0}, "on_each_pair's_order": {"agree": 6, "disagree": 0}}, "PBE0-D3(BJ) against ωB97M-V": {"on_each_member's_sign": {"agree": 4, "disagree": 0}, "on_each_pair's_order": {"agree": 6, "disagree": 0}, "mean_difference": -7.27, "mean_absolute_difference_as_percent_of_the_mean_size": 10.9, "mean_absolute_difference_in_changes_between_members_as_percent_of_their_mean_size": 1.9}, "r²SCAN-D4 against ωB97M-V": {"on_each_member's_sign": {"agree": 4, "disagree": 0}, "on_each_pair's_order": {"agree": 6, "disagree": 0}, "mean_difference": -14.8, "mean_absolute_difference_as_percent_of_the_mean_size": 22.2, "mean_absolute_difference_in_changes_between_members_as_percent_of_their_mean_size": 6.5}, "ωB97M(2) against ωB97M-V": {"on_each_member's_sign": {"agree": 4, "disagree": 0}, "on_each_pair's_order": {"agree": 6, "disagree": 0}, "mean_difference": 2.2, "mean_absolute_difference_as_percent_of_the_mean_size": 3.3, "mean_absolute_difference_in_changes_between_members_as_percent_of_their_mean_size": 1.3}, "CCSD(T) against ωB97M-V": {"on_each_member's_sign": {"agree": 4, "disagree": 0}, "on_each_pair's_order": {"agree": 6, "disagree": 0}, "mean_difference": 1.65, "mean_absolute_difference_as_percent_of_the_mean_size": 6.5, "mean_absolute_difference_in_changes_between_members_as_percent_of_their_mean_size": 6.3}}}]}